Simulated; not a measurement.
{"title": "On bare bixbyite Y₂O₃(111), one Y atom takes 3 Cl and then 2 PEt₃", "sort": "ligand addition", "process": "A model of a step in thermal atomic layer etching. Materials and reagents are varied systematically, so this pair needn't be a known or workable etch.", "surface": "bare bixbyite Y₂O₃(111). The reacting atom is one of the top Y atoms, chosen for its low coordination. It starts with 5 O as neighbours.", "notation": "Each energy is that of its equation's right side less the left, so it's negative where energy is released. What isn't in square brackets is a gas. PEt₃ is triethylphosphine.", "series": [{"series": "On oxides, a metal atom takes 3 Cl and then 2 PEt₃", "what_changes": "the surface", "here": "bare bixbyite Y₂O₃(111)"}, {"series": "On the (111) face of a bixbyite oxide, a metal atom takes 3 Cl and then 2 PEt₃", "what_changes": "the compound", "here": "Y₂O₃"}, {"series": "On bare bixbyite Y₂O₃(111), one Y atom takes 3 Cl and then 2 of a neutral base", "what_changes": "the ligand", "here": "PEt₃"}, {"series": "On bare bixbyite Y₂O₃(111), one Y atom takes 3 Cl and then one PEt₃ after another", "what_changes": "their number", "here": 2}], "method": {"slab": "The slab was cut from the bulk crystal, with 3 trilayers, of which the lowest is held. Its back is bare and relaxed. For this record DFT relaxed all but the 40 held atoms of the slab's 120 (Y₄₈O₇₂), in a periodic cell of 14.97 by 14.97 Å at 120° (1.94 nm²) that is 27.5 Å high.", "dft": "Plane-wave PAW DFT in our DFT code, with a cutoff of 570 eV (around which the plane waves fade out), the Γ point alone, Gaussian smearing of 0.02 eV and a dipole correction. Each gas is one molecule in a box, at the same cutoff. Structures were converged on r²SCAN+rVV10's own forces, to 0.03 eV/Å unless a doubt says otherwise, by our optimiser, in which a learned potential only chooses the next point. Each energy is then a single point with a search for lower electronic states, magnetic ones included. The values in HSE06-D3(BJ), rev-vdW-DF2, RPBE and ωB97M-V are such single points on r²SCAN+rVV10's structures, and not those methods' own minima or saddles. RPBE has no dispersion term, so can put a state that dispersion binds, as it does a large adsorbed molecule, far too high.", "search": "Each changed surface was searched with the potential PET-MAD-S 1.6, learned from r²SCAN without spin, with D3(BJ) added, in 480 to 960 relaxations from random starts, short hot dynamics, ligands placed anew, hops of anions and hops of protons. Only forms in which every ligand is whole and bonded to the reacting atom, and no other metal atom has moved by over 1.6 Å, were counted. Those counts include a deeper search, from new starts and with more moves of anions, for the surface with 3 Cl and 1 PEt₃ on its Y atom and 3 H on its O atoms, the surface with 3 Cl and 2 PEt₃ on its Y atom and 3 H on its O atoms and the surface without its Y atom and with 3 H in its place. Some of its starts had the Cl and OH where other ligands' searches had put them. For the surface with 3 Cl and 2 PEt₃ on its Y atom and 3 H on its O atoms, DFT also relaxed a form that was found from another start. The vacancy was also searched without the limit on moves, which gained 0.1 eV at most. Molecules' shapes and spins were searched with the learned potential OrbMol-v2. DFT relaxed the lowest one or few of each, and its own lowest is given. A lower form may exist.", "crystal": "The bulk crystal is Y₂O₃ in the space group Ia-3, relaxed in r²SCAN+rVV10, with a 3×3×3 mesh of k-points."}, "known_errors": ["This sort of step hasn't been checked against measurements on surfaces.", "A search with twice the effort and another seed led DFT to a form of one of the changed surfaces over 0.1 eV lower in 11 of 46 repeated cases (by up to 1.33 eV). Those repeats were made without any deeper search. On halides, slabs with 1.5 to 2.1 times the atoms changed 12 cases' energies by 0.076 eV on average (2.1% of their mean size), and by at most 0.22. VASP, on the same structures and where it found the same total moments, changed 26 cases' energies by 0.035 eV on average (1.3% of their mean size), and by at most 0.18. A finer k-mesh changed 24 cases' energies by 0.007 eV on average (0.2% of their mean size), and by at most 0.08.", "With two or more ligands on the atom, one search alone can miss a far lower form. ", "Molecules and crystals passed our check of the changes between like cases, against measured or tabulated enthalpies, which include the vibrations that these energies lack. r²SCAN+rVV10's mean errors, with their shares of the enthalpies' mean size, were 0.17 eV (5%) for 19 sublimations of halides, 0.10 eV (9%) for 13 gaseous dimers and adducts, 0.31 eV (33%) for 9 gas reactions that each exchange two to four F for Cl (half of it from InF₃ alone) and 0.33 eV (35%) for 4 reactions that form gaseous acetylacetonates. In the first two groups its values mostly lie above the enthalpies. On r²SCAN+rVV10's structures the four shares were 4, 8, 50 and 52% in HSE06-D3(BJ); 11, 10, 39 and 46% in rev-vdW-DF2; 43, 42, 41 and 53% in RPBE; 4, 5, 35 and 24% in ωB97M-V.", "Energies are electronic ones, extrapolated to no smearing, with no zero-point, thermal or entropy terms and no spin–orbit coupling. They hold for this slab and coverage, and the slab's size wasn't varied for this case.", "These are differences between minima. No barrier was calculated, nor any decomposition of the ligands, and each gas is the one written molecule, though some would condense or form larger ones."], "values": [{"quantity": "energy to take up the last ligand", "definition": "[the surface with 3 Cl and 1 PEt₃ on its Y atom and 3 H on its O atoms] + PEt₃ → [the surface with 3 Cl and 2 PEt₃ on its Y atom and 3 H on its O atoms]", "eV": {"r²SCAN+rVV10": -0.53, "HSE06-D3(BJ)": -0.68, "rev-vdW-DF2": -0.37, "RPBE": 0.98, "ωB97M-V": -0.63}, "agreement": "The 4 methods with dispersion agree on the sign, and span 0.31 eV, or 58% of r²SCAN+rVV10's value. RPBE, without dispersion, has the opposite sign to r²SCAN+rVV10."}, {"quantity": "energy for the atom to leave with its ligands", "definition": "[the surface with 3 Cl and 2 PEt₃ on its Y atom and 3 H on its O atoms] → [the surface without its Y atom and with 3 H in its place] + YCl₃(PEt₃)₂", "eV": {"r²SCAN+rVV10": 6.07, "HSE06-D3(BJ)": 6.4, "rev-vdW-DF2": 5.36, "RPBE": 2.0, "ωB97M-V": 6.64}, "agreement": "The 4 methods with dispersion agree on the sign, and span 1.28 eV, or 21% of r²SCAN+rVV10's value. RPBE, without dispersion, has the same sign as r²SCAN+rVV10."}, {"quantity": "energy of the whole removal from this site", "definition": "[the starting surface] + 3 HCl + 2 PEt₃ → [the surface without its Y atom and with 3 H in its place] + YCl₃(PEt₃)₂", "eV": {"r²SCAN+rVV10": -2.98, "HSE06-D3(BJ)": -3.08, "rev-vdW-DF2": -2.66, "RPBE": -2.42, "ωB97M-V": -2.81}, "agreement": "The 4 methods with dispersion agree on the sign, and span 0.42 eV, or 14% of r²SCAN+rVV10's value. RPBE, without dispersion, has the same sign as r²SCAN+rVV10."}, {"quantity": "energy of the whole removal from the bulk crystal", "definition": "[one Y atom's share of the bulk crystal] + 3 HCl + 2 PEt₃ → YCl₃(PEt₃)₂ + 1.5 H₂O", "eV": {"r²SCAN+rVV10": -1.57, "HSE06-D3(BJ)": -1.68, "rev-vdW-DF2": -1.41, "RPBE": -1.54, "ωB97M-V": -1.44}, "agreement": "The 4 methods with dispersion agree on the sign, and span 0.27 eV, or 17% of r²SCAN+rVV10's value. RPBE, without dispersion, has the same sign as r²SCAN+rVV10."}], "notes": ["In the search for the surface with 3 Cl and 1 PEt₃ on its Y atom and 3 H on its O atoms, the learned potential met a form 0.91 eV below its own lowest, in which a ligand was no longer bonded to the reacting atom, and which DFT didn't calculate. That form was passed over, so the state may be metastable.", "With 3 Cl and 1 PEt₃, 1 Cl lies under the surface, and no way there was calculated. So that state's energy isn't that of binding on top.", "With 3 Cl and 1 PEt₃, 2 of the surface's own O have changed site. That state's energy includes this, on which the methods can differ much.", "In the search for the surface with 3 Cl and 2 PEt₃ on its Y atom and 3 H on its O atoms, the learned potential met a form 1.04 eV below the given one, in which a ligand was no longer bonded to the reacting atom, and which DFT didn't calculate. That form was passed over, so the state may be metastable.", "With 3 Cl and 2 PEt₃, 1 Cl lies under the surface, and no way there was calculated. So that state's energy isn't that of binding on top.", "With 3 Cl and 2 PEt₃, 2 of the surface's own O have changed site. That state's energy includes this, on which the methods can differ much."], "states": {"about": "All of these are r²SCAN+rVV10's, unless a key names another method. An atom's number is its place in the cell, and a bonded neighbour is any atom within about 1.3 times the sum of the covalent radii. A slab's gap and edges are those of the whole thin slab at its k-points, surface states and underside included, so they aren't the material's own. Where a molecule has no bound empty level, its LUMO is a state of its box. The dipole is the whole cell's, and is positive where its positive end is on top. Numbers differ from state to state. Positions are those of the reacting atom, its ligands and their bonded neighbours, or of the atoms around a vacancy, with the vacuum along +z.", "each": [{"state": "the starting surface", "formula": "Y₄₈O₇₂", "bonded_neighbours_Å": {"Y106": "O115 2.18, O80 2.20, O111 2.24, O109 2.24, O88 2.40"}, "bonds_that_tie_it_to_the_surface_Å": {"Y106": [2.18, 2.2, 2.24, 2.24, 2.4]}, "bader_charges_e": {"Y106": 2.19}, "gap_eV": {"r²SCAN+rVV10": 3.51, "HSE06-D3(BJ)": 4.38}, "band_edges_from_the_vacuum_eV": {"r²SCAN+rVV10": {"highest_filled": -5.7, "lowest_empty": -2.19}, "HSE06-D3(BJ)": {"highest_filled": -6.37, "lowest_empty": -1.99}}, "dipole_e_Å": 0.0, "positions_Å": "O80 9.28 3.36 11.06; O88 9.46 0.75 12.39; Y106 9.36 3.00 13.22; O109 7.29 2.23 13.59; O111 9.39 5.20 13.59; O115 11.37 2.33 13.72"}, {"state": "the surface with 3 Cl and 1 PEt₃ on its Y atom and 3 H on its O atoms", "formula": "Y₄₈PC₆H₁₈O₇₂Cl₃", "other_starts_relaxed_by_dft_lie_higher_by_eV": [0.0, 0.0, 1.7, 1.7, 1.7, 1.75], "bonded_neighbours_Å": {"Y106": "O115 2.15, O111 2.19, O88 2.30, Cl148 2.72, Cl123 2.94, Cl124 2.98, P126 3.01", "H121": "O80 0.96", "H122": "O109 0.96", "H125": "O119 0.96"}, "bonds_that_tie_it_to_the_surface_Å": {"Y106": [2.15, 2.19, 2.3]}, "ligands'_bonds_to_metal_atoms_Å": ["Cl: Cl123–Y101 2.93, Cl123–Y104 2.80, Cl123–Y106 2.94", "Cl: Cl124–Y99 2.87, Cl124–Y103 2.93, Cl124–Y106 2.98", "PEt₃: P126–Y106 3.01", "Cl: Cl148–Y53 2.74, Cl148–Y60 2.74, Cl148–Y68 3.11, Cl148–Y106 2.72"], "rise_from_its_starting_place_Å": 0.83, "bader_charges_e": {"Y106": 2.15, "Cl123": -0.81, "Cl124": -0.81, "P126": 1.5, "Cl148": -0.81, "sum over the ligands": -2.39}, "gap_eV": {"r²SCAN+rVV10": 3.57, "HSE06-D3(BJ)": 4.42}, "dipole_e_Å": 0.3}, {"state": "the surface with 3 Cl and 2 PEt₃ on its Y atom and 3 H on its O atoms", "formula": "Y₄₈P₂C₁₂H₃₃O₇₂Cl₃", "other_starts_relaxed_by_dft_lie_higher_by_eV": [1.36, 1.37, 1.43, 1.47, 1.5, 1.55], "bonded_neighbours_Å": {"Y106": "O115 2.16, O111 2.21, O88 2.42, Cl124 2.82, Cl123 2.87, Cl122 2.94, P149 3.09, P127 3.43", "H121": "O109 0.96", "H125": "O80 0.96", "H126": "O119 0.96"}, "bonds_that_tie_it_to_the_surface_Å": {"Y106": [2.16, 2.21, 2.42]}, "ligands'_bonds_to_metal_atoms_Å": ["Cl: Cl122–Y101 2.96, Cl122–Y104 2.79, Cl122–Y106 2.94", "Cl: Cl123–Y99 2.88, Cl123–Y103 2.98, Cl123–Y106 2.87", "Cl: Cl124–Y53 2.76, Cl124–Y60 2.76, Cl124–Y68 3.08, Cl124–Y106 2.82", "PEt₃: P127–Y106 3.43", "PEt₃: P149–Y106 3.09"], "rise_from_its_starting_place_Å": 1.0, "bader_charges_e": {"Y106": 2.17, "Cl122": -0.81, "Cl123": -0.81, "Cl124": -0.81, "P127": 1.5, "P149": 1.49, "sum over the ligands": -2.41}, "gap_eV": {"r²SCAN+rVV10": 3.23, "HSE06-D3(BJ)": 3.9}, "band_edges_from_the_vacuum_eV": {"r²SCAN+rVV10": {"highest_filled": -4.92, "lowest_empty": -1.68}, "HSE06-D3(BJ)": {"highest_filled": -5.43, "lowest_empty": -1.53}}, "dipole_e_Å": 0.45, "positions_Å": "Y53 11.14 4.27 9.76; Y60 7.35 4.38 9.91; Y68 9.11 1.09 10.28; O80 11.22 8.77 14.34; O88 9.50 0.80 12.40; Y99 7.41 -0.10 13.07; Y101 11.40 6.69 13.11; Y103 11.54 0.08 13.22; Y104 7.51 6.65 13.19; Y106 9.32 2.39 14.22; O109 16.78 5.20 14.37; O111 7.22 2.05 13.63; O115 11.45 2.21 13.91; O119 14.91 2.03 14.25; H121 16.68 5.31 15.32; Cl122 9.38 5.28 14.75; Cl123 9.35 -0.31 15.18; Cl124 9.31 3.78 11.77; H125 11.32 8.80 15.30; H126 14.71 1.91 15.18; P127 11.33 2.49 17.00; C128 12.17 4.12 16.73; C129 13.67 4.27 16.95; C130 11.10 2.43 18.84; C131 12.30 2.66 19.75; C132 12.68 1.25 16.80; C133 12.35 -0.13 17.37; H134 11.62 4.83 17.37; H135 11.95 4.41 15.70; H136 13.96 5.32 16.85; H137 14.00 3.93 17.93; H138 14.23 3.72 16.19; H139 10.32 3.17 19.08; H140 10.65 1.46 19.05; H141 12.67 3.69 19.66; H142 12.04 2.50 20.80; H143 13.13 1.99 19.51; H144 13.61 1.63 17.24; H145 12.84 1.17 15.72; H146 11.36 -0.46 17.05; H147 12.38 -0.12 18.46; H148 13.08 -0.86 17.01; P149 7.58 2.89 16.73; C150 8.06 4.28 17.86; C151 7.72 4.19 19.34; C152 5.85 3.33 16.29; C153 4.86 3.66 17.41; C154 7.35 1.42 17.83; C155 6.43 0.37 17.22; H156 7.60 5.17 17.41; H157 9.14 4.43 17.73; H158 8.03 5.10 19.86; H159 6.65 4.06 19.51; H160 8.23 3.35 19.82; H161 5.93 4.20 15.62; H162 5.47 2.48 15.71; H163 5.12 4.59 17.91; H164 3.86 3.78 16.99; H165 4.81 2.86 18.15; H166 6.97 1.73 18.81; H167 8.35 1.00 17.99; H168 6.70 0.14 16.19; H169 5.39 0.70 17.21; H170 6.48 -0.56 17.79"}, {"state": "PEt₃", "formula": "PC₆H₁₅", "other_starts_relaxed_by_dft_lie_higher_by_eV": [0.1], "bader_charges_e": {"P1": 1.51}}, {"state": "the surface without its Y atom and with 3 H in its place", "formula": "Y₄₇H₃O₇₂", "other_starts_relaxed_by_dft_lie_higher_by_eV": [0.07, 0.17], "bonded_neighbours_Å": {"H120": "O108 0.97", "H121": "O110 0.96", "H122": "O114 0.96", "O80": "Y60 2.18, Y53 2.19, Y68 2.25", "O108": "H120 0.97, Y106 2.28, Y99 2.29", "O88": "Y99 2.20, Y68 2.22, Y103 2.22", "O114": "H122 0.96, Y103 2.25, Y98 2.29", "O110": "H121 0.96, Y104 2.28, Y101 2.30"}, "gap_eV": {"r²SCAN+rVV10": 3.47, "HSE06-D3(BJ)": 4.33}, "dipole_e_Å": 0.17, "positions_Å": "O80 9.27 3.40 10.96; O88 9.50 0.53 12.39; O108 7.21 2.18 13.59; O110 9.44 5.61 14.13; O114 11.70 2.14 14.16; H120 8.04 2.54 13.25; H121 9.41 4.77 14.59; H122 11.26 2.61 14.87"}, {"state": "YCl₃(PEt₃)₂", "formula": "YP₂C₁₂H₃₀Cl₃", "other_starts_relaxed_by_dft_lie_higher_by_eV": [0.05], "bonded_neighbours_Å": {"Y1": "Cl3 2.49, Cl2 2.50, Cl4 2.51, P27 2.92, P5 2.93"}, "bader_charges_e": {"Y1": 2.07, "Cl2": -0.75, "Cl3": -0.75, "Cl4": -0.75, "P5": 1.5, "P27": 1.52}, "homo_lumo_gap_eV": {"r²SCAN+rVV10": 4.56, "HSE06-D3(BJ)": 5.38}, "positions_Å": "Y1 9.25 11.82 9.21; Cl2 10.19 11.28 6.95; Cl3 6.80 12.26 9.43; Cl4 10.67 11.83 11.28; P5 10.14 14.61 8.99; C6 9.85 15.46 7.39; C7 8.56 15.02 6.69; C8 11.94 14.79 9.26; C9 12.78 13.82 8.44; C10 9.46 15.75 10.26; C11 7.97 16.03 10.12; H12 9.86 16.54 7.56; H13 10.71 15.24 6.75; H14 7.68 15.15 7.32; H15 8.62 13.96 6.42; H16 8.41 15.59 5.77; H17 12.21 15.83 9.05; H18 12.10 14.62 10.33; H19 13.84 14.01 8.59; H20 12.58 13.90 7.37; H21 12.58 12.79 8.73; H22 10.04 16.68 10.22; H23 9.67 15.27 11.22; H24 7.62 16.64 10.95; H25 7.38 15.11 10.10; H26 7.76 16.58 9.20; P27 8.88 8.96 9.62; C28 8.77 8.46 11.38; C29 7.59 9.10 12.10; C30 7.36 8.29 8.84; C31 7.05 6.82 9.09; C32 10.23 7.91 8.95; C33 11.61 8.39 9.39; H34 9.71 8.78 11.84; H35 8.73 7.36 11.45; H36 7.58 8.83 13.15; H37 7.64 10.19 12.03; H38 6.64 8.79 11.66; H39 6.54 8.93 9.17; H40 7.47 8.49 7.77; H41 7.85 6.17 8.74; H42 6.14 6.53 8.56; H43 6.89 6.62 10.15; H44 10.07 6.87 9.25; H45 10.15 7.96 7.86; H46 11.81 9.40 9.03; H47 11.71 8.40 10.48; H48 12.39 7.74 8.99"}, {"state": "HCl", "formula": "HCl", "bonded_neighbours_Å": {"H1": "Cl2 1.28"}, "bader_charges_e": {"H1": 0.29, "Cl2": -0.29}}, {"state": "H₂O", "formula": "H₂O", "bonded_neighbours_Å": {"H1": "O2 0.96"}, "bader_charges_e": {"H1": 0.57, "O2": -1.14}}]}, "run_times": ["r²SCAN+rVV10 relaxation in our DFT code, with the learned potential PET-MAD choosing the steps, 23 runs (120 to 170 atoms): 65 to 572 s each on 16 vCPUs (AMD EPYC, AMD EPYC 9755, Intel Xeon).", "r²SCAN+rVV10 single point in our DFT code, with a search for lower electronic states, 23 runs (120 to 170 atoms): 119 to 652 s each on 16 vCPUs (AMD EPYC, AMD EPYC 9755, Intel Xeon, Intel Xeon 6975P-C, Intel Xeon Platinum 8259CL).", "search for low forms with the learned potential PET-MAD and D3(BJ), 28 runs (122 to 170 atoms): 953 to 6,020 s each on 16 vCPUs (AMD EPYC, Intel Xeon).", "search for low forms with the learned potential PET-MAD and D3(BJ) (120 atoms): 2,345 s on 32 vCPUs (AMD EPYC).", "rev-vdW-DF2 single point in our DFT code, with a search for lower electronic states, 5 runs (120 to 170 atoms): 70 to 198 s each on 16 vCPUs (AMD EPYC, AMD EPYC 9755).", "RPBE single point in our DFT code, with a search for lower electronic states, 5 runs (120 to 170 atoms): 59 to 148 s each on 16 vCPUs (AMD EPYC, AMD EPYC 9755, Intel Xeon).", "HSE06-D3(BJ) single point in our DFT code, with a search for lower electronic states, 3 runs (120 to 122 atoms): 18 to 21 s each on one H200.", "ωB97M-V single point in our DFT code, with a search for lower electronic states, 2 runs (120 to 122 atoms): 44 to 51 s each on one H200.", "HSE06-D3(BJ) single point in our DFT code, with a search for lower electronic states, 2 runs (148 to 170 atoms): 29 to 31 s each on one H100.", "ωB97M-V single point in our DFT code, with a search for lower electronic states, 3 runs (122 to 170 atoms): 59 to 86 s each on one H100.", "search for a molecule's low forms with the learned potential OrbMol-v2, 4 runs (2 to 48 atoms): 8 to 163 s each on 8 vCPUs (AMD EPYC, Intel Xeon).", "r²SCAN+rVV10 relaxation of a molecule in our DFT code, with the learned potential OrbMol-v2 choosing the steps, 6 runs (2 to 48 atoms): 13 to 121 s each on 16 vCPUs (AMD EPYC, Intel Xeon).", "r²SCAN+rVV10 single point of a molecule in our DFT code, with a search for lower electronic states, 4 runs (2 to 22 atoms): 32 to 63 s each on 8 vCPUs (AMD EPYC).", "rev-vdW-DF2 single point of a molecule in our DFT code, with a search for lower electronic states, 3 runs (2 to 22 atoms): 18 to 40 s each on 8 vCPUs (AMD EPYC).", "RPBE single point of a molecule in our DFT code, with a search for lower electronic states, 3 runs (2 to 22 atoms): 9 to 18 s each on 8 vCPUs (AMD EPYC).", "HSE06-D3(BJ) single point of a molecule in our DFT code, with a search for lower electronic states (22 atoms): 15 s on one H200.", "ωB97M-V single point of a molecule in our DFT code, with a search for lower electronic states (22 atoms): 21 s on one H200.", "r²SCAN+rVV10 single point of a molecule in our DFT code, with a search for lower electronic states, 2 runs (48 atoms): 327 to 451 s each on 16 vCPUs (Intel Xeon).", "rev-vdW-DF2 single point of a molecule in our DFT code, with a search for lower electronic states (48 atoms): 117 s on 16 vCPUs (Intel Xeon).", "RPBE single point of a molecule in our DFT code, with a search for lower electronic states (48 atoms): 62 s on 16 vCPUs (AMD EPYC 9755).", "HSE06-D3(BJ) single point of a molecule in our DFT code, with a search for lower electronic states (48 atoms): 17 s on one H100.", "ωB97M-V single point of a molecule in our DFT code, with a search for lower electronic states (48 atoms): 43 s on one H100.", "HSE06-D3(BJ) single point of a molecule in our DFT code, with a search for lower electronic states, 2 runs (2 to 3 atoms): 17 to 20 s each on 8 vCPUs (AMD EPYC).", "ωB97M-V single point of a molecule in our DFT code, with a search for lower electronic states, 2 runs (2 to 3 atoms): 60 to 66 s each on 8 vCPUs (AMD EPYC).", "r²SCAN+rVV10 single point of the bulk crystal in our DFT code, with a search for lower electronic states (40 atoms): 28 s on 16 vCPUs (AMD EPYC).", "rev-vdW-DF2 single point of the bulk crystal in our DFT code, with a search for lower electronic states (40 atoms): 12 s on 16 vCPUs (AMD EPYC).", "RPBE single point of the bulk crystal in our DFT code, with a search for lower electronic states (40 atoms): 16 s on 16 vCPUs (AMD EPYC).", "HSE06-D3(BJ) single point of the bulk crystal in our DFT code, with a search for lower electronic states (40 atoms): 26 s on one H200.", "ωB97M-V single point of the bulk crystal in our DFT code, with a search for lower electronic states (40 atoms): 66 s on one H200."]}